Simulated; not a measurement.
{"formula": "Mg(BH4)2", "space_group": "P4_2nm", "property": "infrared spectrum", "method": {"name": "r²SCAN, from the harmonic vibrations at Γ and the Born charges", "program": "dft", "known_error": "In our tests of r²SCAN on 200 measured infrared and Raman lines of 41 crystals, half of the frequencies were within 1.6% and nine in ten within 7%, soft ones worst, but no intensity was compared with a measurement."}, "notes": ["By symmetry, the optical modes are 6B1 + 10B2, seen in Raman spectra alone; 9A1 + 16E, seen in both Raman and infrared spectra; and 6A2, seen in neither.", "Only a few kinds of bond are examined in naming a mode's motion, so it may also stretch others.", "The lines are at their harmonic, transverse frequencies, and a negative one is imaginary. Stability away from Γ wasn't calculated. Intensities are areas, averaged over directions and for a mole of the formula as it's written. A relative one has the largest as 100, and is null where symmetry forbids the line. Brackets give the direction of the field that is absorbed. Only the main shares of the kinetic energy are given.", "Harmonic stretches of bonds to H lie several per cent above the real ones.", "The remaining notes are on the crystal's structure and ground state.", "The gap in r²SCAN is typically 20 to 30% too narrow, by our tests."], "caution": "Some of these results are doubtful; see the notes after them.", "structure": {"cell": {"a": 5.79, "c": 5.61}, "sites": [["Mg", "2a", 0, 0, 0], ["B", "4c", 0.2358, 0.2358, 0.2617], ["H", "4c", 0.2253, 0.2253, 0.4759], ["H", "4c", 0.3751, 0.3751, 0.185], ["H", "8d", 0.0476, 0.2986, 0.1888]], "relaxed_in": "r²SCAN", "starting_structure": "a calculated one from the Materials Project"}, "values": {"infrared_active_lines": 25, "strongest_line_cm-1": null, "as_calculated_for_the_unstable_structure": {"strongest_line_cm-1": 2408, "its_intensity_km_per_mol": 1021, "total_intensity_km_per_mol": 3246, "highest_polar_longitudinal_frequency_cm-1": 2540, "lines": [{"frequency_cm-1": -197, "symmetry": "A2", "relative_intensity": null, "raman_active": false, "kinetic_energy": "H 92%", "motion": "turns BH₄ groups"}, {"frequency_cm-1": -161, "symmetry": "B1", "relative_intensity": null, "raman_active": true, "kinetic_energy": "H 98%", "motion": "turns BH₄ groups"}, {"frequency_cm-1": -93, "symmetry": "E (⊥ c)", "relative_intensity": 0, "raman_active": true, "kinetic_energy": "H 93%", "motion": "turns BH₄ groups"}, {"frequency_cm-1": 94, "symmetry": "B1", "relative_intensity": null, "raman_active": true, "kinetic_energy": "B 63%, H 37%", "motion": "shifts BH₄ groups"}, {"frequency_cm-1": 140, "symmetry": "E (⊥ c)", "relative_intensity": 1, "raman_active": true, "kinetic_energy": "B 66%, H 31%", "motion": "shifts BH₄ groups"}, {"frequency_cm-1": 163, "symmetry": "E (⊥ c)", "relative_intensity": 19, "raman_active": true, "kinetic_energy": "Mg 56%, H 23%, B 21%"}, {"frequency_cm-1": 207, "symmetry": "A1 (∥ c)", "relative_intensity": 4, "raman_active": true, "kinetic_energy": "B 59%, Mg 22%, H 19%", "motion": "shifts BH₄ groups"}, {"frequency_cm-1": 227, "symmetry": "B2", "relative_intensity": null, "raman_active": true, "kinetic_energy": "Mg 63%, B 19%, H 18%"}, {"frequency_cm-1": 235, "symmetry": "B2", "relative_intensity": null, "raman_active": true, "kinetic_energy": "B 56%, Mg 25%, H 19%", "motion": "shifts BH₄ groups"}, {"frequency_cm-1": 241, "symmetry": "E (⊥ c)", "relative_intensity": 5, "raman_active": true, "kinetic_energy": "Mg 59%, B 25%, H 16%"}, {"frequency_cm-1": 288, "symmetry": "A1 (∥ c)", "relative_intensity": 17, "raman_active": true, "kinetic_energy": "H 55%, B 23%, Mg 22%"}, {"frequency_cm-1": 294, "symmetry": "A2", "relative_intensity": null, "raman_active": false, "kinetic_energy": "B 69%, H 31%", "motion": "shifts BH₄ groups"}, {"frequency_cm-1": 373, "symmetry": "E (⊥ c)", "relative_intensity": 9, "raman_active": true, "kinetic_energy": "H 47%, B 37%, Mg 16%"}, {"frequency_cm-1": 412, "symmetry": "E (⊥ c)", "relative_intensity": 27, "raman_active": true, "kinetic_energy": "H 57%, B 31%"}, {"frequency_cm-1": 459, "symmetry": "B2", "relative_intensity": null, "raman_active": true, "kinetic_energy": "B 58%, H 36%", "motion": "shifts BH₄ groups"}, {"frequency_cm-1": 488, "symmetry": "B2", "relative_intensity": null, "raman_active": true, "kinetic_energy": "H 71%, B 25%", "motion": "turns BH₄ groups"}, {"frequency_cm-1": 497, "symmetry": "A1 (∥ c)", "relative_intensity": 9, "raman_active": true, "kinetic_energy": "H 60%, B 29%"}, {"frequency_cm-1": 507, "symmetry": "B1", "relative_intensity": null, "raman_active": true, "kinetic_energy": "H 86%", "motion": "turns BH₄ groups"}, {"frequency_cm-1": 536, "symmetry": "E (⊥ c)", "relative_intensity": 1, "raman_active": true, "kinetic_energy": "H 90%", "motion": "turns BH₄ groups"}, {"frequency_cm-1": 570, "symmetry": "A2", "relative_intensity": null, "raman_active": false, "kinetic_energy": "H 98%", "motion": "turns BH₄ groups"}, {"frequency_cm-1": 1076, "symmetry": "E (⊥ c)", "relative_intensity": 1, "raman_active": true, "kinetic_energy": "H 86%", "motion": "bends BH₄ groups"}, {"frequency_cm-1": 1087, "symmetry": "A1 (∥ c)", "relative_intensity": 0, "raman_active": true, "kinetic_energy": "H 85%", "motion": "bends BH₄ groups"}, {"frequency_cm-1": 1088, "symmetry": "B2", "relative_intensity": null, "raman_active": true, "kinetic_energy": "H 86%", "motion": "bends BH₄ groups"}, {"frequency_cm-1": 1120, "symmetry": "A2", "relative_intensity": null, "raman_active": false, "kinetic_energy": "H 89%", "motion": "bends BH₄ groups"}, {"frequency_cm-1": 1122, "symmetry": "B1", "relative_intensity": null, "raman_active": true, "kinetic_energy": "H 89%", "motion": "bends BH₄ groups"}, {"frequency_cm-1": 1125, "symmetry": "E (⊥ c)", "relative_intensity": 2, "raman_active": true, "kinetic_energy": "H 88%", "motion": "bends BH₄ groups"}, {"frequency_cm-1": 1176, "symmetry": "A2", "relative_intensity": null, "raman_active": false, "kinetic_energy": "H 100%", "motion": "bends BH₄ groups"}, {"frequency_cm-1": 1185, "symmetry": "E (⊥ c)", "relative_intensity": 0, "raman_active": true, "kinetic_energy": "H 100%", "motion": "bends BH₄ groups"}, {"frequency_cm-1": 1195, "symmetry": "B1", "relative_intensity": null, "raman_active": true, "kinetic_energy": "H 100%", "motion": "bends BH₄ groups"}, {"frequency_cm-1": 1244, "symmetry": "E (⊥ c)", "relative_intensity": 24, "raman_active": true, "kinetic_energy": "H 84%, B 16%", "motion": "bends BH₄ groups"}, {"frequency_cm-1": 1260, "symmetry": "A1 (∥ c)", "relative_intensity": 12, "raman_active": true, "kinetic_energy": "H 84%, B 15%", "motion": "bends BH₄ groups"}, {"frequency_cm-1": 1267, "symmetry": "B2", "relative_intensity": null, "raman_active": true, "kinetic_energy": "H 88%", "motion": "bends BH₄ groups"}, {"frequency_cm-1": 1386, "symmetry": "E (⊥ c)", "relative_intensity": 0, "raman_active": true, "kinetic_energy": "H 99%", "motion": "bends BH₄ groups"}, {"frequency_cm-1": 1395, "symmetry": "B2", "relative_intensity": null, "raman_active": true, "kinetic_energy": "H 99%", "motion": "bends BH₄ groups"}, {"frequency_cm-1": 1399, "symmetry": "A1 (∥ c)", "relative_intensity": 0, "raman_active": true, "kinetic_energy": "H 100%", "motion": "bends BH₄ groups"}, {"frequency_cm-1": 2379, "symmetry": "E (⊥ c)", "relative_intensity": 1, "raman_active": true, "kinetic_energy": "H 99%", "motion": "stretches B–H symmetrically"}, {"frequency_cm-1": 2387, "symmetry": "B2", "relative_intensity": null, "raman_active": true, "kinetic_energy": "H 100%", "motion": "stretches B–H symmetrically"}, {"frequency_cm-1": 2394, "symmetry": "A1 (∥ c)", "relative_intensity": 14, "raman_active": true, "kinetic_energy": "H 97%", "motion": "stretches B–H"}, {"frequency_cm-1": 2408, "symmetry": "E (⊥ c)", "relative_intensity": 100, "raman_active": true, "kinetic_energy": "H 91%", "motion": "stretches B–H antisymmetrically"}, {"frequency_cm-1": 2444, "symmetry": "E (⊥ c)", "relative_intensity": 26, "raman_active": true, "kinetic_energy": "H 90%", "motion": "stretches B–H antisymmetrically"}, {"frequency_cm-1": 2445, "symmetry": "B1", "relative_intensity": null, "raman_active": true, "kinetic_energy": "H 90%", "motion": "stretches B–H antisymmetrically"}, {"frequency_cm-1": 2454, "symmetry": "A2", "relative_intensity": null, "raman_active": false, "kinetic_energy": "H 90%", "motion": "stretches B–H antisymmetrically"}, {"frequency_cm-1": 2459, "symmetry": "A1 (∥ c)", "relative_intensity": 10, "raman_active": true, "kinetic_energy": "H 93%", "motion": "stretches B–H antisymmetrically"}, {"frequency_cm-1": 2473, "symmetry": "B2", "relative_intensity": null, "raman_active": true, "kinetic_energy": "H 93%", "motion": "stretches B–H antisymmetrically"}, {"frequency_cm-1": 2525, "symmetry": "A1 (∥ c)", "relative_intensity": 33, "raman_active": true, "kinetic_energy": "H 91%", "motion": "stretches B–H antisymmetrically"}, {"frequency_cm-1": 2535, "symmetry": "E (⊥ c)", "relative_intensity": 0, "raman_active": true, "kinetic_energy": "H 91%", "motion": "stretches B–H antisymmetrically"}, {"frequency_cm-1": 2551, "symmetry": "B2", "relative_intensity": null, "raman_active": true, "kinetic_energy": "H 91%", "motion": "stretches B–H antisymmetrically"}]}}, "ground_state": {"method": "r²SCAN", "program": "dft", "energy_above_hull_meV_per_atom": 31, "magnetic_order": "none"}, "notes_on_the_results": {"notes": ["No line or strength counts as a value, since the structure is unstable.", "The Born charges, as means over directions and each element's atoms, are 2.00 for Mg, 0.09 for B and −0.27 for H. A line's dipole needn't follow from the mean Born charges, since their principal values run from −0.61 to −0.07 for H.", "An imaginary frequency means that in r²SCAN the crystal would distort along that vibration. Moving the atoms along the vibration at 197i cm⁻¹ would lower the space group to P4_2.", "The remaining notes are on the crystal's structure and ground state.", "The crystal lies 31 meV per atom above another structure of this formula, one from the Materials Project in space group I-4m2."]}, "run_times": {"this_property": ["r²SCAN DFPT Γ-point phonons, permittivity and Born charges with their ground state (22 atoms, 48 k-points, further k-points of its own for the field's response): 31 s on 16 vCPUs (AMD EPYC)."]}}